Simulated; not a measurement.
{"formula": "TiTaGe2Sb2", "space_group": "P4mm", "property": "surface energy and work function", "of": {"face": "(1 0 0)", "termination": "half a plane of TiGeSb, with TaGeSb at 1.86 Å beneath it as cut"}, "method": {"name": "r²SCAN on a slab", "program": "dft", "known_error": "In our r²SCAN tests, work functions were 0.2 eV too low on average and up to 0.7 (37 faces of 16 crystals), and five elements' mean surface energies within 21% of measurement; compounds' are untested."}, "notes": ["The surface stress is rough: in our test on one face of a metal, it went from 0.8 to 1.9 N/m with the mesh and the thickness.", "The cut leaves half of one plane on each side, and a face that ends in a whole plane can have very different values.", "The cut breaks 6.6 Ge–Ge (2.63 Å), 6.6 Sb–Sb (3.23 Å), 6.6 Ta–Sb (2.88 Å), 6.6 Ti–Sb (2.85 Å), 3.3 Ta–Ge (2.75 Å) and 3.3 Ti–Ge (2.74 Å) bonds per nm², for the two new faces together.", "The slab is bare and stoichiometric. A learned potential (PET-OMat) chose its cut and starting positions, from which r²SCAN relaxed it. A reconstruction may have been missed, and no other thickness was tried.", "The values leave out spin–orbit coupling."], "values": {"surface_energy_J_per_m2": 1.46, "work_function_eV": 4.45, "tensile_surface_stress_averaged_over_directions_N_per_m": 1.4, "outer_atoms_move_out_from_slab_middle_A": {"Ti": -0.21, "Sb": 0.0, "Ge": 0.0}}, "structure": {"cell": {"a": 3.712, "c": 8.223}, "sites": [["Ti", "1a", 0, 0, 0], ["Ta", "1b", 0.5, 0.5, 0.4923], ["Ge", "2c", 0.5, 0, 0.2449], ["Sb", "1a", 0, 0, 0.6365], ["Sb", "1b", 0.5, 0.5, 0.865]], "relaxed_in": "r²SCAN", "starting_structure": "a calculated one from the Open Quantum Materials Database", "slab": {"atoms": 48, "thickness_A": 14.8, "surface_cell": {"a": 3.71, "b": 16.45, "gamma": 90.0}}}, "ground_state": {"method": "r²SCAN", "program": "dft", "energy_above_hull_meV_per_atom": 4, "magnetic_order": "none"}, "notes_on_the_results": {"notes": ["Another cut of this face gives 1.44 J/m², as the mean of its two sides."]}, "run_times": {"this_property": ["The learned potential PET-OMat, first guess at the structure, which DFT may not use (6 atoms): 8 s on 4 vCPUs (Intel Xeon).", "The learned potential PET-OMat, screening and relaxations of candidate slabs, 3 runs (at most 112 atoms): from 34 s (1 face) to 93 s (12 faces) on 16 vCPUs, summing to 2.9 min.", "r²SCAN relaxation in a fixed cell, 5 runs (cell with vacuum): from 16 s (12 atoms, 100 k-points, 4 steps) to 4.3 min (60 atoms, 20 k-points, 8 steps) on 16 vCPUs (Intel Xeon), summing to 8.7 min.", "r²SCAN single point, 4 runs: from 36 s to 99 s (both of those: 6 atoms, 1,800 k-points) on 4 vCPUs (Intel Xeon), summing to 4.1 min.", "r²SCAN single point, 6 runs: from 31 s (12 atoms, 1,080 k-points) to 3.1 min (48 atoms, 60 k-points, cell with vacuum) on 16 vCPUs (Intel Xeon), summing to 9.5 min.", "Together these used 5.9 vCPU-hours.", "These runs were for 5 cuts of its faces together."]}}